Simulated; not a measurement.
{"formula": "Po", "space_group": "Pm-3m", "property": "plasma frequency and Fermi velocity", "method": {"name": "r²SCAN+rVV10", "program": "The DFT code and BoltzTraP2 26.3.1", "known_error": "In our tests on 28 metals, its plasma frequencies missed the measured ones by 13% in the median and were mostly too high, most of all in the magnets Fe and FeSn, at 1.7 and 2.6 times the measured."}, "notes": ["BoltzTraP2 interpolated the bands from 1240 irreducible k-points. The sums over the Fermi surface are at 300 K, without spin–orbit coupling. The plasma frequency is Drude's, unscreened. All electrons are taken to have one mean free path λ, which isn't calculated. Correlations that make electrons heavier are left out.", "The remaining notes are on the crystal's structure and ground state.", "A real form can lie above another if it is made at high pressure or temperature. DFT can also misrank two forms, as r²SCAN puts rutile above anatase, and hcp Co above bcc."], "structure": {"cell": {"a": 3.316}, "sites": [["Po", "1a", 0, 0, 0]], "relaxed_in": "r²SCAN+rVV10", "starting_structure": "a measured one from the Crystallography Open Database"}, "values": {"plasma_frequency_eV": 11.02, "rms_fermi_velocity_1e5_m_per_s": 17.4, "resistivity_times_mean_free_path_1e-16_ohm_m2": 7.08}, "ground_state": {"method": "r²SCAN+rVV10", "program": "dft", "energy_above_hull_meV_per_atom": 24, "magnetic_order": "none"}, "notes_on_the_results": {"notes": ["On their own k-mesh, these sums have 0.56 states per eV and atom at the Fermi level.", "The remaining notes are on the crystal's structure and ground state.", "The crystal lies 24 meV per atom above another structure of this formula, one built by analogy with a form of Te, in space group P3_221."]}, "run_times": {"this_property": ["r²SCAN+rVV10 single point with band energies, 7 runs (1 atom, 1,372 k-points): from 3 s (bands at 85 k-points) to 10 s (bands at 1,240 k-points) on 4 vCPUs (AMD EPYC), summing to 36 s.", "BoltzTraP2, band interpolation and Boltzmann transport, 4 runs (1 atom, 3 bands): from 9 s (204 irreducible k-points) to 34 s (1,240 irreducible k-points) on 4 vCPUs (AMD EPYC), summing to 63 s.", "Together these used 6.6 vCPU-minutes."]}}